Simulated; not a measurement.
{"property": "hyperfine couplings of a paramagnetic defect, as ESR and ENDOR would see them", "host": "monoclinic ZrO₂", "formula": "ZrO2", "defect": "Ca on a site of Zr next to Hf on a site of Zr", "symbol": "Ca_Zr–Hf_Zr", "charge": -1, "spin_S": "1/2", "method": "Every coupling is calculated by DFT, and not measured, in the plane-wave PAW program VASP 6.6.1 (a patched build), with the tensors as in Szász, Hornos, Marsman and Gali (Phys. Rev. B 88, 075202). Each is under its method's name: the screened hybrid HSE06; DD-PBE0, an unscreened hybrid with a share of 1/ε∞ = 0.206 of exact exchange (with ε∞ from r²SCAN in our DFT code); the meta-GGA r²SCAN; or the GGA PBEsol. With less exact exchange a trapped carrier tends to spread further. The cell has 144 sites, on r²SCAN's lattice from our DFT code, with the Γ point alone, a cutoff of 400 eV and the PAW files Ca_sv_GW, Hf_sv, O and Zr_sv_GW. The starting structure and the spin came from an earlier search over sites, shapes and spins, in r²SCAN and HSE06 in our DFT code. HSE06 relaxed it at that spin, aiming at forces under 0.05 eV/Å. Each method was then made self-consistent at that one structure and spin, from HSE06's orbitals. The contact term includes VASP's perturbative term for the core's polarisation at O, which VASP finds with a GGA's potential in every method. It leaves out the frozen core's polarisation at Ca, Hf and Zr. No quadrupole coupling is given for Hf, as the field gradient there depends too much on the PAW file or on spin–orbit coupling. The calculation is scalar-relativistic, with no spin–orbit coupling, and so has no g shift and no orbital term. It has no vibrations either. Nuclear spins, moments and abundances are from EasySpin's table, after Stone (IAEA INDC(NDS)-0658 and 0650).", "lab_check": "For nuclei other than transition-metal guests' own, the method passed its check against 73 measured couplings of 45 centres: HSE06's median error in a coupling's size was 7%, with 65 within 30%. DD-PBE0's was 7%, r²SCAN's 10% and PBEsol's 19%. HSE06's median error in 16 measured quadrupole couplings' sizes was 8%, and 58 of 71 centres had the point group of their source's model. Signs weren't checked, and many of the measured values were read from abstracts or from others' tables. Another 8 measured centres have no finished calculation.", "known_error": "In tests in HSE06 on a few centres, the largest coupling of the atom with the most spin changed by up to 7% in a cell twice as large (5 centres, in SiC, AlN, Si₃N₄ and HfO₂), by up to 3% with a higher cutoff and finer grids (9 centres), and by under 1% when relaxed further (10). In the first two of those tests, weaker couplings changed by up to 11% and 6%. All of those were at the Γ point. For five more centres in smaller cells of InGaZnO₄, In₂O₃ and ZnO, three of them at a mean-value point, the higher cutoff and finer grids changed none by over 4%. In narrower gaps the spin reaches further, and the errors are larger: for Se⁺ in Si, in PBEsol, 512 sites on a mesh changed the nearest Si's coupling by about 20%, and a weaker one by over a factor of two. Each PAW file was tested on a few small radicals or free ions, against all-electron X2C in PySCF in the same functional, with the coupling's operator by our own code. Each isotope below has VASP's error in a for the worst test with s-like spin, and for the worst with pure p or d spin, whose a comes from polarisation alone, where there was such a test. Those errors are percentages of the all-electron HSE06 value, and a positive one lies on the side away from zero. With p or d spin, much of r²SCAN's and PBEsol's difference from HSE06 in a is this error in the core's treatment, so b and the atoms' spins compare the functionals more fairly. The field gradients weren't tested in that way. Quadrupole couplings of B, Zn, Ga, Ge and In may be somewhat off. Searching 61 defects again, with three times the random moves, found a lower state at 7 of their 183 stable charges (4%).", "definitions": "Couplings are for H = S·A·I, with the state's whole spin S, and include the sign of the isotope's magnetic moment. The isotropic part a is the contact term. The axial part b is half of the dipolar principal value of largest size, so an axial tensor has a + 2b along its axis and a − b across it. At g = 2, 28.0 MHz splits a line by 1 mT. Vzz is the electric field gradient's principal value of largest size, and η is |Vxx − Vyy|/|Vzz|. In the methods other than HSE06, b and Vzz are from the principal values whose axes lie nearest to HSE06's. An atom's spin is the net spin, in electrons, of all the space that is nearer to it than to any other atom, so a vacancy's is shared among its neighbours. The parts by angular momentum are those within its PAW sphere, which misses much of a diffuse orbital and can take in some of a neighbour's. Places are in Å from the defect's middle. They and the axes are in the Cartesian frame of the primitive cell below. A small v is a vacancy.", "notes": ["In the search this charge was never the lowest, at any Fermi level in the gap, so it would be seen only out of equilibrium, as after light or irradiation.", "A small a of Zr is rough, and wasn't used in finding the point group. The couplings were calculated with VASP's fine grid doubled. "], "structure_in_HSE06": {"in_words": "One Ca lies on a 7-fold site of Zr, with 7 O at 2.21 to 2.42 Å. One Hf lies on a 7-fold site of Zr, with 7 O at 2.07 to 2.24 Å. Those two atoms are 3.96 Å apart.", "atoms_as_element_x_y_z_spin": ["Ca 0.23 -1.46 -1.32 0.00", "Hf -0.23 1.46 1.32 0.00", "O -1.96 0.37 1.04 0.00", "O -1.46 2.96 2.06 0.00", "O -1.01 2.14 -0.55 0.00", "O 0.94 0.04 0.22 0.00", "O 0.40 -0.03 2.76 0.00", "O 1.31 2.64 0.36 0.00", "O -1.70 -0.44 -1.63 0.01", "O 0.87 2.50 2.97 0.00", "O -1.11 -3.13 -0.54 0.86", "O 1.40 0.09 -2.57 0.00", "O -0.65 -2.31 -3.29 0.01", "O 1.86 -2.76 -2.37 0.00", "O 1.34 -2.70 0.44 0.00"]}, "spin_on_all_atoms_by_element": {"HSE06": {"Ca": 0.0, "Hf": 0.0, "O": 1.04, "Zr": -0.03}, "DD-PBE0": {"Ca": 0.0, "Hf": 0.0, "O": 1.04, "Zr": -0.03}, "r²SCAN": {"Ca": 0.0, "Hf": 0.0, "O": 1.05, "Zr": -0.04}, "PBEsol": {"Ca": 0.0, "Hf": 0.0, "O": 1.05, "Zr": -0.04}}, "isotopes": {"⁴³Ca": {"I": "7/2", "γ/2π_MHz/T": -2.869, "Q_barn": -0.0408, "natural_abundance_percent": 0.135, "tests_on_radicals": {"with s-like spin": {"all_electron_a_in_HSE06_MHz": -299, "VASP's_error_percent": {"HSE06": 2, "r²SCAN": 3, "PBEsol": 3}}, "VASP's_error_in_b_in_HSE06_percent": -3}}, "¹⁷⁷Hf": {"I": "7/2", "γ/2π_MHz/T": 1.728, "Q_barn": 3.37, "natural_abundance_percent": 18.6, "tests_on_radicals": {"with pure d spin": "none", "with s-like spin": {"all_electron_a_in_HSE06_MHz": 511, "VASP's_error_percent": {"HSE06": 10, "r²SCAN": 10, "PBEsol": 12}}, "VASP's_error_in_b_in_HSE06_percent": -7}}, "¹⁷O": {"I": "5/2", "γ/2π_MHz/T": -5.774, "Q_barn": -0.0256, "natural_abundance_percent": 0.038, "tests_on_radicals": {"with s-like spin": {"all_electron_a_in_HSE06_MHz": -275, "VASP's_error_percent": {"HSE06": 3, "r²SCAN": 15, "PBEsol": 6}}, "with pure p spin": {"all_electron_a_in_HSE06_MHz": -58.8, "VASP's_error_percent": {"HSE06": 5, "r²SCAN": 69, "PBEsol": 19}}, "VASP's_error_in_b_in_HSE06_percent": 2}}, "⁹¹Zr": {"I": "5/2", "γ/2π_MHz/T": -3.975, "Q_barn": -0.176, "natural_abundance_percent": 11.22, "tests_on_radicals": {"with pure d spin": {"all_electron_a_in_HSE06_MHz": 241, "VASP's_error_percent": {"HSE06": 16, "r²SCAN": 58}}, "with s-like spin": {"all_electron_a_in_HSE06_MHz": -255, "VASP's_error_percent": {"HSE06": -12, "r²SCAN": -9, "PBEsol": -10}}, "VASP's_error_in_b_in_HSE06_percent": 0}}}, "about_the_shells": "No symmetry was imposed on the runs. The approximate point group has those of the crystal's operations that keep the nearby atoms within 0.07 Å (0.2 Å in a flexible network, if its bonds match), and the main spins and their couplings within 15%, in HSE06 or on a mesh if one was run. Spins and tensors are averaged over it, since the supercell and its k-point often have less symmetry than the defect. Where they split like nuclei by more than that, the group found is too low. A shell is the nuclei of one element that lie about as far from the defect's middle and whose principal values match within about 5% of the largest, by symmetry or by chance. Its values are their mean, and its place, neighbours and axis are those of one of them. Only the defect's own atoms, those with the most spin and the most strongly coupled are given, and none that lies nearly as close to the defect's image in the next cell. The values are for one frozen structure, whose spin can be gathered on fewer atoms than ESR finds. A real centre that hops or tunnels between like distortions shows their average, and one on another of the host's sites may differ.", "approximate_point_group": "C1", "shells": [{"nucleus": "⁴³Ca", "count": 1, "role": "the defect's own", "place_Å": "0.23 -1.46 -1.32", "from_the_nearest_atom_with_the_most_spin_Å": 2.28, "neighbours": "7 O at 2.21 to 2.42 Å", "spin_on_each_atom": {"HSE06": -0.002, "DD-PBE0": -0.003, "r²SCAN": -0.003, "PBEsol": -0.003}, "spin_in_its_sphere_in_HSE06": {"s": -0.001, "d": -0.002}, "isotropic_a_MHz": {"HSE06": 2.62, "DD-PBE0": 2.52, "r²SCAN": 2.88, "PBEsol": 2.01}, "axial_b_MHz": {"HSE06": -0.13, "DD-PBE0": -0.13, "r²SCAN": -0.11, "PBEsol": -0.12}, "principal_values_in_HSE06_MHz": [2.81, 2.69, 2.37], "axis_of_b_in_HSE06": "0.60 0.64 -0.48", "quadrupole_coupling_eQVzz/h_MHz": {"HSE06": -1.6, "DD-PBE0": -1.57, "r²SCAN": -1.51, "PBEsol": -1.35}, "η_in_HSE06": 0.4}, {"nucleus": "¹⁷⁷Hf", "count": 1, "role": "the defect's own", "place_Å": "-0.23 1.46 1.32", "from_the_nearest_atom_with_the_most_spin_Å": 5.03, "neighbours": "7 O at 2.07 to 2.24 Å", "spin_on_each_atom": {"HSE06": 0.0, "DD-PBE0": 0.0, "r²SCAN": 0.0, "PBEsol": 0.0}, "isotropic_a_MHz": {"HSE06": -0.06, "DD-PBE0": -0.08, "r²SCAN": -0.17, "PBEsol": -0.59}, "axial_b_MHz": {"HSE06": 0.05, "DD-PBE0": 0.06, "r²SCAN": 0.08, "PBEsol": 0.12}, "principal_values_in_HSE06_MHz": [-0.12, -0.09, 0.04], "axis_of_b_in_HSE06": "0.61 0.63 0.49"}, {"nucleus": "¹⁷O", "count": 1, "role": "the one with the most spin in HSE06", "place_Å": "-1.10 -3.13 -0.54", "neighbours": "2 Zr at 2.12 to 2.22 Å and 1 Ca at 2.28 Å", "spin_on_each_atom": {"HSE06": 0.859, "DD-PBE0": 0.835, "r²SCAN": 0.758, "PBEsol": 0.567}, "spin_in_its_sphere_in_HSE06": {"s": 0.011, "p": 0.677}, "isotropic_a_MHz": {"HSE06": -40.5, "DD-PBE0": -37.2, "r²SCAN": -84.0, "PBEsol": -18.3}, "core's_part_of_a_in_HSE06_MHz": 106, "axial_b_MHz": {"HSE06": -125, "DD-PBE0": -122, "r²SCAN": -112, "PBEsol": -81.6}, "principal_values_in_HSE06_MHz": [-291, 85.3, 84.3], "axis_of_b_in_HSE06": "-0.49 0.68 0.54", "quadrupole_coupling_eQVzz/h_MHz": {"HSE06": -15.4, "DD-PBE0": -15.0, "r²SCAN": -13.5, "PBEsol": -9.43}, "η_in_HSE06": 0.12}, {"nucleus": "¹⁷O", "count": 1, "place_Å": "-1.44 -2.26 1.99", "from_the_nearest_atom_with_the_most_spin_Å": 2.7, "neighbours": "3 Zr at 2.05 to 2.22 Å", "spin_on_each_atom": {"HSE06": 0.053, "DD-PBE0": 0.059, "r²SCAN": 0.071, "PBEsol": 0.083}, "spin_in_its_sphere_in_HSE06": {"s": 0.002, "p": 0.048}, "isotropic_a_MHz": {"HSE06": -11.1, "DD-PBE0": -10.6, "r²SCAN": -14.3, "PBEsol": -7.22}, "core's_part_of_a_in_HSE06_MHz": 7.84, "axial_b_MHz": {"HSE06": -9.35, "DD-PBE0": -10.2, "r²SCAN": -12.0, "PBEsol": -13.0}, "principal_values_in_HSE06_MHz": [-29.8, -1.99, -1.53], "axis_of_b_in_HSE06": "-0.14 -0.03 0.99", "quadrupole_coupling_eQVzz/h_MHz": {"HSE06": -1.46, "DD-PBE0": -1.53, "r²SCAN": -1.64, "PBEsol": -1.62}, "η_in_HSE06": 0.79}, {"nucleus": "¹⁷O", "count": 1, "place_Å": "-1.53 -5.61 -1.60", "from_the_nearest_atom_with_the_most_spin_Å": 2.73, "neighbours": "3 Zr at 2.04 to 2.18 Å", "spin_on_each_atom": {"HSE06": 0.054, "DD-PBE0": 0.061, "r²SCAN": 0.075, "PBEsol": 0.089}, "spin_in_its_sphere_in_HSE06": {"s": 0.002, "p": 0.049}, "isotropic_a_MHz": {"HSE06": -9.73, "DD-PBE0": -9.31, "r²SCAN": -13.3, "PBEsol": -6.05}, "core's_part_of_a_in_HSE06_MHz": 8.05, "axial_b_MHz": {"HSE06": -9.57, "DD-PBE0": -10.5, "r²SCAN": -12.5, "PBEsol": -13.9}, "principal_values_in_HSE06_MHz": [-28.9, -0.38, 0.07], "axis_of_b_in_HSE06": "0.43 0.90 0.06", "quadrupole_coupling_eQVzz/h_MHz": {"HSE06": -1.23, "DD-PBE0": -1.31, "r²SCAN": -1.48, "PBEsol": -1.55}, "η_in_HSE06": 0.46}, {"nucleus": "⁹¹Zr", "count": 1, "place_Å": "-2.87 -4.26 -0.87", "from_the_nearest_atom_with_the_most_spin_Å": 2.12, "neighbours": "7 O at 2.04 to 2.24 Å", "spin_on_each_atom": {"HSE06": -0.016, "DD-PBE0": -0.016, "r²SCAN": -0.018, "PBEsol": -0.014}, "spin_in_its_sphere_in_HSE06": {"s": -0.003, "p": -0.001, "d": -0.013}, "isotropic_a_MHz": {"HSE06": 12.8, "DD-PBE0": 11.5, "r²SCAN": 11.6, "PBEsol": 9.46}, "axial_b_MHz": {"HSE06": 0.62, "DD-PBE0": 0.57, "r²SCAN": 0.53, "PBEsol": 0.34}, "principal_values_in_HSE06_MHz": [14.0, 12.6, 11.7], "axis_of_b_in_HSE06": "0.80 0.59 -0.10", "quadrupole_coupling_eQVzz/h_MHz": {"HSE06": -9.98, "DD-PBE0": -10.1, "r²SCAN": -10.7, "PBEsol": -11.9}, "η_in_HSE06": 0.69}, {"nucleus": "⁹¹Zr", "count": 1, "place_Å": "-0.22 -3.79 1.39", "from_the_nearest_atom_with_the_most_spin_Å": 2.22, "neighbours": "7 O at 2.05 to 2.24 Å", "spin_on_each_atom": {"HSE06": -0.013, "DD-PBE0": -0.013, "r²SCAN": -0.014, "PBEsol": -0.011}, "spin_in_its_sphere_in_HSE06": {"s": -0.003, "p": -0.001, "d": -0.01}, "isotropic_a_MHz": {"HSE06": 9.66, "DD-PBE0": 8.95, "r²SCAN": 9.74, "PBEsol": 7.78}, "axial_b_MHz": {"HSE06": 0.54, "DD-PBE0": 0.5, "r²SCAN": 0.5, "PBEsol": 0.31}, "principal_values_in_HSE06_MHz": [10.7, 9.51, 8.73], "axis_of_b_in_HSE06": "0.33 -0.54 0.77", "quadrupole_coupling_eQVzz/h_MHz": {"HSE06": -28.3, "DD-PBE0": -28.2, "r²SCAN": -27.9, "PBEsol": -27.6}, "η_in_HSE06": 0.51}, {"nucleus": "⁹¹Zr", "count": 1, "place_Å": "-0.69 -1.57 3.97", "from_the_nearest_atom_with_the_most_spin_Å": 4.78, "neighbours": "7 O at 2.05 to 2.26 Å", "spin_on_each_atom": {"HSE06": 0.001, "DD-PBE0": 0.001, "r²SCAN": 0.001, "PBEsol": 0.001}, "isotropic_a_MHz": {"HSE06": -1.04, "DD-PBE0": -1.0, "r²SCAN": -1.01, "PBEsol": -0.16}, "axial_b_MHz": {"HSE06": -0.81, "DD-PBE0": -0.87, "r²SCAN": -0.98, "PBEsol": -0.92}, "principal_values_in_HSE06_MHz": [-2.65, -0.24, -0.22], "axis_of_b_in_HSE06": "0.43 0.40 0.81", "quadrupole_coupling_eQVzz/h_MHz": {"HSE06": -26.2, "DD-PBE0": -26.2, "r²SCAN": -25.9, "PBEsol": -25.7}, "η_in_HSE06": 0.48}], "agreement_between_methods": {"about": "Each is against HSE06. The overlap is 1 − Σ|s − s′|/Σ(|s| + |s′|) over all atoms, and is 1 where their spins are the same. The counts and the mean are over the shells above that have a principal value of 5 MHz or more in HSE06, and the mean is of the changes' sizes, in the principal value whose axis lies nearest to that of HSE06's largest. DD-PBE0 has nearly HSE06's share of exact exchange in this host, so their agreement is little test.", "DD-PBE0": {"overlap_of_the_atoms'_spins": 0.98, "shells_with_the_same_sign_of_a": "5 of 5", "same_strongest_shell": true, "mean_change_in_the_largest_principal_value_percent": 6}, "r²SCAN": {"overlap_of_the_atoms'_spins": 0.9, "shells_with_the_same_sign_of_a": "5 of 5", "same_strongest_shell": true, "mean_change_in_the_largest_principal_value_percent": 15}, "PBEsol": {"overlap_of_the_atoms'_spins": 0.72, "shells_with_the_same_sign_of_a": "5 of 5", "same_strongest_shell": true, "mean_change_in_the_largest_principal_value_percent": 23}}, "host_crystal": {"space_group": "P2_1/c", "primitive_cell_Å": ["5.1534 0.0000 -0.0098", "0.0000 5.2249 0.0000", "-0.8617 0.0000 5.2606"], "supercell_matrix": [[-1, -2, -1], [1, -2, 1], [-2, 1, 1]], "nearest_image_Å": 12.5}, "run_times": ["a rough start in PBEsol or PBEsol+U, an HSE06 relaxation, and the couplings in HSE06 and then in the three other methods, in VASP (144 atoms): 9,209 s on 16 vCPUs (Intel Xeon)."]}